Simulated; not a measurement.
{"material": "CrSi on c-BN(110)", "family": "contacts to nitride semiconductors", "design": {"semiconductor": "c-BN", "face": "(110)", "contact": "CrSi"}, "name": "CrSi on c-BN(110)", "semiconductor": "c-BN", "semiconductor_face": "(110)", "contact": "CrSi", "contact_structure": "FeSi type", "contact_space_group": "P2_13", "spin": "collinear, started from parallel moments", "terminating_element": null, "segregated_element": null, "method": "Periodic cells of alternating semiconductor and contact, each with two interfaces and its own orientation of the contact, which takes the strain. The learned potential PET-MAD chose each cell's endings and arrangement. Our DFT code then relaxed all but the semiconductor's middle in r²SCAN (PAW, 480 eV). That build's own runs of the bulk crystals set its energies and levels against tables of the crystals' lattices, energies of formation and HSE06 band edges. Those tables and the comparison with measurements were made beforehand, with older builds of our DFT code. A barrier joins r²SCAN's Fermi level to the bulk's HSE06 band edges through the electrostatic potential in that middle, with spin–orbit coupling in the valence edge. It and the interface energy are means of the cell's two interfaces. The interface energy is against the bulk semiconductor and the strained contact, whose strain energy is r²SCAN's, at the chemical potentials given, which are in the middle of any range that is left free, and against the pure element for any added atoms. What any stress in that crystal adds to their difference is taken out. The comparison with measurements doesn't test that strain energy. The interface energy with no reservoir has each cell at the potentials that favour it least, of those that the two crystals allow. A relaxation has settled once its forces are under 0.12 eV/Å and the next step promises under 0.03 eV, or once they are under 0.35 eV/Å and two steps have gained under 0.03 eV.", "check_against_measurements": {"summary": "This method failed its comparison with measurements on such contacts. Against published electron barriers of 13 contacts on GaN and AlN, it was 1.16 eV off (root mean square), though studies of n-type and p-type layers differ by more than that among themselves. Within one study, the difference between two contacts was 1.00 eV off, which is worse than the 0.42 eV of predicting none. AlGaN₂, BN, most compounds and interface energies are unchecked. That comparison came before the search was made to favour stoichiometric faces, and a rerun of most of its cases was still worse than predicting none. The calculated gaps of GaN and AlN are 3.15 and 5.61 eV, against a measured 3.43 (Liu et al., MRS Proceedings) and 6.02 (Physical Review B 82, 075208, 2010). So these values are this method's, and aren't known to be a real contact's.", "properties": {}}, "notes": ["every interface is clean and at 0 K; the search lets the outer 3 to 4 Å of each crystal mix, which for a reactive metal can take up most or all of the contact, as that may be only 11 Å thick", "the search is short and can miss the lowest arrangement, and the barriers have no image lowering or band bending", "the k-mesh is shifted to leave out the zone's centre, so states at a band's very edge aren't sampled; a negative barrier means that the Fermi level lies in the band, and its size is rough", "VASP supplied the band edges' small steps from the k-mesh to the true extrema, and the spin–orbit shift", "in choosing the cells, any more or less N than a stoichiometric face has was priced at whichever end of the semiconductor's range of chemical potentials favours it least"], "electron_barrier_eV": 2.66, "hole_barrier_eV": 3.12, "hse06_band_gap_eV": 5.78, "interface_energy_J_per_m2": 3.74, "interface_energy_with_no_reservoir_J_per_m2": 3.78, "values_are": "means over the cells", "cells_without_a_result": 0, "barrier_standard_error_eV": 0.19, "barrier_standard_error_is": "from the 0.27 eV by which such a contact's cells usually scatter", "chemical_potentials_against_the_elements_eV": {"B": -1.32, "N": -1.32, "Cr": -0.29, "Si": -0.29}, "cells": [{"contact_face": "(110)", "contact_strains_percent": [-3.6, -3.6], "area_angstrom2": 27.7, "formula": "B45Cr16N45Si16", "electron_barrier_eV": 2.74, "hole_barrier_eV": 3.05, "interface_energy_J_per_m2": 3.75, "k_mesh": [6, 4, 1], "largest_force_eV_per_angstrom": 0.179, "relaxation_settled": true, "thickest_mixed_layer_angstrom": 0.0, "contact_atoms": 32, "contact_atoms_over_3.6_angstrom_from_the_semiconductors": 20, "structure_from_the_learned_potential": {"lattice_angstrom": [[2.555, 3.613, 0.0], [-5.11, 3.613, 0.0], [-0.942, -1.452, 32.942]], "species": ["Si", "Si", "Cr", "Cr", "Cr", "Cr", "Si", "Si", "Si", "N", "B", "N", "B", "N", "B", "N", "N", "B", "N", "B", "B", "N", "B", "B", "N", "B", "N", "N", "B", "N", "N", "B", "B", "N", "N", "N", "B", "B", "B", "N", "N", "N", "B", "B", "B", "N", "N", "N", "B", "B", "B", "N", "N", "N", "B", "B", "B", "N", "N", "N", "B", "B", "B", "N", "N", "N", "B", "B", "B", "N", "B", "N", "N", "B", "B", "N", "B", "N", "B", "B", "N", "B", "N", "B", "B", "N", "N", "B", "N", "N", "B", "B", "N", "N", "B", "N", "B", "B", "N", "Si", "Cr", "Cr", "Cr", "Cr", "Si", "Si", "Si", "Si", "Cr", "Cr", "Cr", "Cr", "Si", "Si", "Si", "Si", "Cr", "Cr", "Cr", "Cr", "Si", "Si"], "cartesian_positions_angstrom": [[-1.628, 2.904, -12.93], [-3.219, 5.152, -12.296], [-0.899, 5.042, -12.198], [-4.865, 3.645, -11.306], [-0.0, 3.005, -11.129], [-2.592, 3.296, -10.771], [-1.419, 1.333, -10.151], [-1.388, 5.24, -9.884], [-3.758, 5.284, -9.855], [1.273, 4.468, -8.313], [-2.569, 3.618, -8.305], [-1.266, 4.484, -8.246], [0.003, 3.642, -8.245], [-3.856, 4.491, -8.218], [-0.009, 0.063, -8.168], [-0.006, 2.69, -7.055], [-2.56, 2.692, -7.06], [-1.286, 1.806, -7.029], [-2.557, 6.298, -7.038], [-1.27, 5.414, -6.995], [1.27, 1.799, -6.982], [-1.277, 0.904, -5.758], [0.004, 3.623, -5.733], [-2.554, 3.61, -5.736], [-1.278, 4.514, -5.74], [-0.001, 0.01, -5.722], [-3.831, 4.517, -5.73], [-0.002, 2.705, -4.482], [-1.282, 1.81, -4.469], [-2.563, 2.701, -4.479], [-2.562, 6.32, -4.475], [-1.284, 5.42, -4.456], [1.275, 1.807, -4.453], [-1.278, 4.517, -3.194], [-3.832, 4.517, -3.194], [-1.278, 0.903, -3.194], [-2.555, 3.613, -3.194], [-5.11, 3.613, -3.194], [0.0, 3.613, -3.194], [-2.555, 2.71, -1.916], [-2.555, 6.323, -1.916], [-0.0, 2.71, -1.916], [-1.278, 5.42, -1.916], [1.278, 1.807, -1.916], [-1.278, 1.807, -1.916], [-1.278, 4.517, -0.639], [-3.832, 4.517, -0.639], [-1.278, 0.903, -0.639], [-2.555, 3.613, -0.639], [-0.0, 0.0, -0.639], [0.0, 3.613, -0.639], [-2.555, 2.71, 0.639], [-2.555, 6.323, 0.639], [0.0, 2.71, 0.639], [-1.278, 5.42, 0.639], [-3.832, 5.42, 0.639], [-1.278, 1.807, 0.639], [-1.278, 4.517, 1.916], [-3.832, 4.517, 1.916], [-1.278, 0.903, 1.916], [-2.555, 3.613, 1.916], [-5.11, 3.613, 1.916], [0.0, 3.613, 1.916], [-2.555, 2.71, 3.194], [-2.555, 6.323, 3.194], [0.0, 2.71, 3.194], [-1.278, 5.42, 3.194], [1.278, 1.807, 3.194], [-1.278, 1.807, 3.194], [-1.285, 0.901, 4.462], [-0.01, 3.619, 4.461], [-3.844, 4.517, 4.476], [-1.289, 4.516, 4.47], [-0.006, 0.0, 4.472], [-2.566, 3.618, 4.469], [-0.007, 2.711, 5.733], [-1.286, 1.811, 5.72], [-2.568, 2.71, 5.745], [1.267, 1.806, 5.744], [-1.285, 5.416, 5.744], [-2.565, 6.314, 5.753], [-0.004, 3.617, 6.983], [-1.284, 0.904, 6.986], [-2.563, 3.612, 7.012], [-0.011, -0.004, 7.01], [-1.288, 4.514, 7.025], [-3.839, 4.505, 7.037], [-1.293, 1.824, 8.222], [-0.004, 2.676, 8.256], [-2.574, 2.7, 8.299], [-3.847, 5.402, 8.306], [-1.288, 5.424, 8.332], [-2.586, 6.303, 8.35], [-1.304, 0.93, 9.439], [-0.008, 3.638, 9.458], [-1.275, 4.457, 9.512], [-2.536, 3.658, 9.541], [-0.037, 0.058, 9.56], [-3.857, 4.455, 9.669], [-1.669, 1.771, 11.028], [0.713, 2.216, 11.187], [-0.902, 3.952, 11.443], [-3.556, 3.385, 11.631], [1.81, 3.75, 12.46], [-2.524, 5.238, 12.632], [-0.079, 2.462, 13.324], [-0.092, 5.11, 13.421], [-4.148, 3.699, 14.13], [-1.925, 3.648, 14.189], [-3.333, 5.941, 14.928], [-0.859, 1.24, 15.109], [-0.759, 5.537, 15.735], [-0.123, 3.365, 15.867], [-2.623, 4.214, 16.434], [-2.568, 6.881, 16.861], [-1.64, 1.731, 17.433], [0.618, 1.856, 17.536], [-0.85, 3.946, 18.186], [-3.269, 3.157, 18.35], [1.789, 3.735, 19.113], [-2.558, 5.256, 19.176], [0.021, 2.356, 19.82]]}, "structure_relaxed_in_r2scan": {"lattice_angstrom": [[2.555, 3.613, 0.0], [-5.11, 3.613, 0.0], [-1.057, -1.753, 33.259]], "species": ["Si", "Si", "Cr", "Cr", "Cr", "Cr", "Si", "Si", "Si", "N", "B", "N", "B", "N", "B", "N", "N", "B", "N", "B", "B", "N", "B", "B", "N", "B", "N", "N", "B", "N", "N", "B", "B", "N", "N", "N", "B", "B", "B", "N", "N", "N", "B", "B", "B", "N", "N", "N", "B", "B", "B", "N", "N", "N", "B", "B", "B", "N", "N", "N", "B", "B", "B", "N", "N", "N", "B", "B", "B", "N", "B", "N", "N", "B", "B", "N", "B", "N", "B", "B", "N", "B", "N", "B", "B", "N", "N", "B", "N", "N", "B", "B", "N", "N", "B", "N", "B", "B", "N", "Si", "Cr", "Cr", "Cr", "Cr", "Si", "Si", "Si", "Si", "Cr", "Cr", "Cr", "Cr", "Si", "Si", "Si", "Si", "Cr", "Cr", "Cr", "Cr", "Si", "Si"], "cartesian_positions_angstrom": [[-1.58, 3.14, -12.95], [-3.219, 5.364, -12.331], [-0.906, 5.313, -12.124], [-4.869, 3.896, -11.45], [0.073, 3.035, -11.143], [-2.405, 3.539, -10.723], [-1.435, 1.414, -10.171], [-1.407, 5.654, -9.764], [-3.725, 5.4, -9.8], [1.29, 4.471, -8.329], [-2.574, 3.658, -8.329], [-1.264, 4.516, -8.272], [0.013, 3.654, -8.305], [-3.859, 4.516, -8.206], [0.009, 0.01, -8.222], [-0.005, 2.709, -7.054], [-2.551, 2.704, -7.055], [-1.275, 1.814, -7.066], [-2.554, 6.311, -6.995], [-1.268, 5.418, -7.006], [1.267, 1.814, -6.987], [-1.278, 0.907, -5.763], [-0.002, 3.622, -5.754], [-2.554, 3.616, -5.755], [-1.277, 4.517, -5.739], [-0.001, 0.004, -5.729], [-3.835, 4.519, -5.726], [0.001, 2.71, -4.478], [-1.277, 1.807, -4.479], [-2.552, 2.709, -4.476], [-2.554, 6.322, -4.462], [-1.275, 5.42, -4.465], [1.279, 1.806, -4.461], [-1.278, 4.517, -3.194], [-3.832, 4.517, -3.194], [-1.278, 0.903, -3.194], [-2.555, 3.613, -3.194], [-5.11, 3.613, -3.194], [0.0, 3.613, -3.194], [-2.555, 2.71, -1.916], [-2.555, 6.323, -1.916], [0.0, 2.71, -1.916], [-1.278, 5.42, -1.916], [1.278, 1.807, -1.916], [-1.278, 1.807, -1.916], [-1.278, 4.517, -0.639], [-3.832, 4.517, -0.639], [-1.278, 0.903, -0.639], [-2.555, 3.613, -0.639], [0.0, 0.0, -0.639], [0.0, 3.613, -0.639], [-2.555, 2.71, 0.639], [-2.555, 6.323, 0.639], [0.0, 2.71, 0.639], [-1.278, 5.42, 0.639], [-3.832, 5.42, 0.639], [-1.278, 1.807, 0.639], [-1.278, 4.517, 1.916], [-3.832, 4.517, 1.916], [-1.278, 0.903, 1.916], [-2.555, 3.613, 1.916], [-5.11, 3.613, 1.916], [0.0, 3.613, 1.916], [-2.555, 2.71, 3.194], [-2.555, 6.323, 3.194], [0.0, 2.71, 3.194], [-1.278, 5.42, 3.194], [1.278, 1.807, 3.194], [-1.278, 1.807, 3.194], [-1.276, 0.904, 4.464], [0.001, 3.614, 4.466], [-3.831, 4.517, 4.47], [-1.277, 4.516, 4.471], [0.002, 0.0, 4.47], [-2.555, 3.613, 4.472], [-0.0, 2.711, 5.738], [-1.277, 1.807, 5.734], [-2.554, 2.71, 5.752], [1.276, 1.806, 5.746], [-1.277, 5.422, 5.752], [-2.556, 6.322, 5.752], [-0.002, 3.616, 7.011], [-1.281, 0.905, 6.999], [-2.553, 3.622, 7.029], [-0.002, 0.005, 7.018], [-1.277, 4.522, 7.031], [-3.832, 4.514, 7.021], [-1.284, 1.821, 8.258], [-0.0, 2.69, 8.28], [-2.557, 2.708, 8.318], [-3.835, 5.42, 8.302], [-1.268, 5.433, 8.349], [-2.559, 6.312, 8.333], [-1.294, 0.908, 9.476], [-0.017, 3.637, 9.51], [-1.273, 4.471, 9.555], [-2.533, 3.696, 9.549], [-0.012, 0.088, 9.507], [-3.846, 4.489, 9.57], [-1.614, 1.731, 11.103], [0.824, 2.075, 11.163], [-0.904, 3.984, 11.566], [-3.637, 3.064, 11.782], [1.754, 3.678, 12.653], [-2.677, 5.041, 12.821], [-0.135, 2.406, 13.421], [-0.175, 4.988, 13.652], [-4.232, 3.54, 14.384], [-2.002, 3.514, 14.404], [-3.416, 5.752, 15.09], [-0.878, 1.215, 15.255], [-0.866, 5.433, 15.95], [-0.131, 3.293, 16.084], [-2.697, 4.084, 16.679], [-2.674, 6.776, 17.044], [-1.725, 1.674, 17.623], [0.538, 1.735, 17.773], [-0.907, 3.901, 18.435], [-3.405, 3.022, 18.602], [1.682, 3.634, 19.315], [-2.667, 5.117, 19.41], [-0.156, 2.276, 20.078]]}}, {"contact_face": "(110)", "contact_strains_percent": [-3.6, -3.6], "area_angstrom2": 27.7, "formula": "B45Cr18N45Si17", "electron_barrier_eV": 2.58, "hole_barrier_eV": 3.2, "interface_energy_J_per_m2": 3.73, "rough_electron_barriers_at_the_semiconductors_upper_and_lower_faces_from_the_field_in_its_middle_eV": [2.51, 2.66], "k_mesh": [6, 4, 1], "largest_force_eV_per_angstrom": 0.151, "relaxation_settled": true, "thickest_mixed_layer_angstrom": 0.0, "contact_atoms": 35, "contact_atoms_over_3.6_angstrom_from_the_semiconductors": 25, "structure_from_the_learned_potential": {"lattice_angstrom": [[2.555, 3.613, 0.0], [-5.11, 3.613, 0.0], [2.372, 0.614, 34.601]], "species": ["Si", "Si", "Si", "Cr", "Si", "Cr", "Cr", "Si", "N", "N", "B", "B", "N", "B", "B", "N", "N", "N", "B", "B", "N", "B", "B", "N", "B", "N", "B", "N", "N", "B", "B", "N", "N", "N", "N", "B", "B", "B", "N", "N", "N", "B", "B", "B", "N", "N", "N", "B", "B", "B", "N", "N", "N", "B", "B", "B", "N", "N", "N", "B", "B", "B", "N", "N", "N", "B", "B", "B", "N", "B", "N", "B", "N", "B", "N", "N", "B", "B", "N", "B", "B", "N", "B", "B", "N", "N", "B", "N", "N", "B", "B", "N", "B", "B", "N", "N", "B", "N", "Cr", "Cr", "Cr", "Si", "Si", "Si", "Si", "Cr", "Cr", "Cr", "Cr", "Si", "Si", "Si", "Si", "Cr", "Cr", "Cr", "Cr", "Si", "Si", "Si", "Si", "Cr", "Cr", "Cr", "Cr"], "cartesian_positions_angstrom": [[-1.829, 3.911, -12.752], [0.632, 3.201, -12.084], [-4.407, 4.125, -11.618], [-2.441, 5.526, -11.212], [-2.698, 2.159, -10.989], [-1.252, 3.795, -10.204], [1.399, 4.146, -10.114], [0.794, 1.896, -9.718], [-1.257, 4.46, -8.294], [-3.843, 4.488, -8.258], [-2.515, 3.7, -8.225], [0.033, 3.683, -8.218], [-1.269, 0.886, -8.173], [-0.029, 0.079, -8.166], [-1.265, 5.418, -7.064], [-2.565, 2.703, -7.049], [-2.547, 6.291, -7.04], [0.016, 2.691, -7.018], [-1.276, 1.832, -7.001], [1.285, 1.801, -6.984], [-1.272, 4.51, -5.767], [-2.553, 3.617, -5.734], [0.004, -0.0, -5.724], [-3.831, 4.509, -5.733], [0.009, 3.618, -5.728], [-1.272, 0.905, -5.725], [-1.271, 5.413, -4.475], [-2.554, 2.707, -4.478], [-2.547, 6.319, -4.474], [-1.274, 1.808, -4.456], [1.286, 1.806, -4.455], [0.006, 2.705, -4.468], [-1.278, 4.517, -3.194], [-3.832, 4.517, -3.194], [-1.278, 0.903, -3.194], [-2.555, 3.613, -3.194], [-5.11, 3.613, -3.194], [0.0, 3.613, -3.194], [-2.555, 2.71, -1.916], [-2.555, 6.323, -1.916], [-0.0, 2.71, -1.916], [-1.278, 5.42, -1.916], [1.278, 1.807, -1.916], [-1.278, 1.807, -1.916], [-1.278, 4.517, -0.639], [-3.832, 4.517, -0.639], [-1.278, 0.903, -0.639], [-2.555, 3.613, -0.639], [-0.0, 0.0, -0.639], [0.0, 3.613, -0.639], [-2.555, 2.71, 0.639], [-2.555, 6.323, 0.639], [0.0, 2.71, 0.639], [-1.278, 5.42, 0.639], [-3.832, 5.42, 0.639], [-1.278, 1.807, 0.639], [-1.278, 4.517, 1.916], [-3.832, 4.517, 1.916], [-1.278, 0.903, 1.916], [-2.555, 3.613, 1.916], [-5.11, 3.613, 1.916], [0.0, 3.613, 1.916], [-2.555, 2.71, 3.194], [-2.555, 6.323, 3.194], [0.0, 2.71, 3.194], [-1.278, 5.42, 3.194], [1.278, 1.807, 3.194], [-1.278, 1.807, 3.194], [-3.83, 4.516, 4.463], [0.005, -0.0, 4.464], [-1.276, 0.901, 4.467], [0.003, 3.614, 4.465], [-1.275, 4.516, 4.475], [-2.553, 3.616, 4.464], [-2.555, 6.316, 5.744], [-0.001, 2.707, 5.744], [1.276, 1.805, 5.725], [-1.272, 1.801, 5.735], [-2.547, 2.707, 5.749], [-1.272, 5.422, 5.742], [0.003, -0.004, 6.996], [-3.828, 4.509, 7.0], [0.009, 3.606, 7.008], [-2.546, 3.62, 6.996], [-1.276, 0.9, 7.013], [-1.265, 4.513, 7.036], [1.279, 1.808, 8.266], [-2.55, 6.295, 8.309], [0.002, 2.679, 8.299], [-1.274, 1.811, 8.296], [-1.27, 5.426, 8.324], [-2.552, 2.697, 8.337], [-2.54, 3.762, 9.413], [-0.008, 0.093, 9.436], [1.276, 4.469, 9.464], [-3.825, 4.478, 9.498], [0.011, 3.66, 9.501], [-1.266, 4.454, 9.576], [1.316, 3.882, 11.298], [-3.977, 5.224, 11.33], [-1.229, 4.249, 11.653], [-1.95, 6.407, 12.092], [-2.047, 2.116, 12.542], [0.376, 3.045, 13.18], [-3.008, 4.434, 13.488], [-0.182, 0.8, 13.696], [-1.261, 5.783, 14.354], [-1.445, 3.063, 14.618], [1.253, 2.428, 15.298], [0.488, 4.539, 15.378], [-4.593, 3.797, 15.936], [-2.047, 4.756, 16.307], [-0.478, 2.56, 16.898], [-2.72, 2.565, 17.029], [1.256, 3.973, 17.702], [-3.896, 4.833, 17.853], [-1.304, 4.236, 18.54], [-2.076, 6.345, 18.659], [-2.048, 1.999, 19.298], [0.495, 2.904, 19.588], [-3.042, 4.303, 20.172], [-0.162, 0.748, 20.279], [-1.351, 5.705, 20.998], [-1.311, 3.088, 21.236], [1.237, 2.377, 21.823]]}, "structure_relaxed_in_r2scan": {"lattice_angstrom": [[2.555, 3.613, 0.0], [-5.11, 3.613, 0.0], [2.323, 0.499, 34.93]], "species": ["Si", "Si", "Si", "Cr", "Si", "Cr", "Cr", "Si", "N", "N", "B", "B", "N", "B", "B", "N", "N", "N", "B", "B", "N", "B", "B", "N", "B", "N", "B", "N", "N", "B", "B", "N", "N", "N", "N", "B", "B", "B", "N", "N", "N", "B", "B", "B", "N", "N", "N", "B", "B", "B", "N", "N", "N", "B", "B", "B", "N", "N", "N", "B", "B", "B", "N", "N", "N", "B", "B", "B", "N", "B", "N", "B", "N", "B", "N", "N", "B", "B", "N", "B", "B", "N", "B", "B", "N", "N", "B", "N", "N", "B", "B", "N", "B", "B", "N", "N", "B", "N", "Cr", "Cr", "Cr", "Si", "Si", "Si", "Si", "Cr", "Cr", "Cr", "Cr", "Si", "Si", "Si", "Si", "Cr", "Cr", "Cr", "Cr", "Si", "Si", "Si", "Si", "Cr", "Cr", "Cr", "Cr"], "cartesian_positions_angstrom": [[-1.807, 4.278, -12.663], [0.699, 3.501, -12.193], [-4.336, 4.436, -11.743], [-2.51, 5.948, -11.114], [-2.769, 2.267, -11.09], [-1.052, 3.665, -10.216], [1.464, 4.357, -10.192], [0.798, 2.005, -9.701], [-1.279, 4.437, -8.307], [-3.849, 4.512, -8.266], [-2.551, 3.737, -8.185], [0.037, 3.686, -8.217], [-1.279, 0.89, -8.188], [-0.04, 0.072, -8.237], [-1.279, 5.421, -7.082], [-2.571, 2.708, -7.058], [-2.555, 6.3, -7.048], [0.01, 2.698, -7.003], [-1.273, 1.833, -7.031], [1.275, 1.809, -6.993], [-1.277, 4.516, -5.761], [-2.556, 3.617, -5.743], [-0.003, 0.001, -5.748], [-3.832, 4.511, -5.733], [0.003, 3.619, -5.738], [-1.278, 0.91, -5.735], [-1.278, 5.418, -4.48], [-2.556, 2.708, -4.474], [-2.555, 6.321, -4.473], [-1.276, 1.806, -4.468], [1.277, 1.807, -4.464], [0.0, 2.71, -4.463], [-1.278, 4.517, -3.194], [-3.832, 4.517, -3.194], [-1.278, 0.903, -3.194], [-2.555, 3.613, -3.194], [-5.11, 3.613, -3.194], [0.0, 3.613, -3.194], [-2.555, 2.71, -1.916], [-2.555, 6.323, -1.916], [0.0, 2.71, -1.916], [-1.278, 5.42, -1.916], [1.278, 1.807, -1.916], [-1.278, 1.807, -1.916], [-1.278, 4.517, -0.639], [-3.832, 4.517, -0.639], [-1.278, 0.903, -0.639], [-2.555, 3.613, -0.639], [0.0, 0.0, -0.639], [0.0, 3.613, -0.639], [-2.555, 2.71, 0.639], [-2.555, 6.323, 0.639], [0.0, 2.71, 0.639], [-1.278, 5.42, 0.639], [-3.832, 5.42, 0.639], [-1.278, 1.807, 0.639], [-1.278, 4.517, 1.916], [-3.832, 4.517, 1.916], [-1.278, 0.903, 1.916], [-2.555, 3.613, 1.916], [-5.11, 3.613, 1.916], [0.0, 3.613, 1.916], [-2.555, 2.71, 3.194], [-2.555, 6.323, 3.194], [0.0, 2.71, 3.194], [-1.278, 5.42, 3.194], [1.278, 1.807, 3.194], [-1.278, 1.807, 3.194], [-3.834, 4.517, 4.467], [-0.0, -0.001, 4.468], [-1.276, 0.903, 4.466], [0.002, 3.613, 4.47], [-1.277, 4.514, 4.472], [-2.556, 3.615, 4.467], [-2.554, 6.32, 5.748], [-0.002, 2.709, 5.744], [1.276, 1.808, 5.741], [-1.276, 1.802, 5.743], [-2.555, 2.708, 5.748], [-1.277, 5.417, 5.752], [-0.0, 0.003, 7.016], [-3.832, 4.517, 7.01], [0.004, 3.615, 7.023], [-2.559, 3.621, 7.005], [-1.277, 0.906, 7.011], [-1.278, 4.514, 7.036], [1.275, 1.82, 8.296], [-2.553, 6.304, 8.322], [0.006, 2.697, 8.302], [-1.27, 1.827, 8.302], [-1.283, 5.419, 8.352], [-2.563, 2.696, 8.323], [-2.554, 3.765, 9.371], [-0.012, 0.106, 9.466], [1.277, 4.504, 9.464], [-3.826, 4.479, 9.522], [0.019, 3.66, 9.528], [-1.287, 4.443, 9.604], [1.268, 4.158, 11.355], [-4.104, 5.355, 11.332], [-1.279, 4.397, 11.754], [-2.021, 6.585, 12.237], [-2.123, 2.266, 12.765], [0.392, 3.211, 13.312], [-3.072, 4.598, 13.632], [-0.226, 0.971, 13.83], [-1.327, 5.94, 14.524], [-1.439, 3.311, 14.731], [1.243, 2.62, 15.444], [0.483, 4.779, 15.53], [-4.619, 4.0, 16.118], [-2.053, 4.95, 16.527], [-0.494, 2.784, 17.074], [-2.738, 2.766, 17.177], [1.253, 4.152, 17.884], [-3.896, 5.085, 18.057], [-1.317, 4.455, 18.769], [-2.045, 6.595, 18.874], [-2.05, 2.211, 19.456], [0.483, 3.108, 19.83], [-3.04, 4.578, 20.415], [-0.203, 0.944, 20.515], [-1.277, 5.948, 21.231], [-1.316, 3.278, 21.424], [1.224, 2.619, 22.119]]}}], "notes_on_the_results": {"notes": ["in each cell the relaxation counts as settled only because its last two steps gained under 0.03 eV, so its energy could fall further", "the search could add or remove atoms at the chemical potentials given, as if from a reservoir, and the interface energy includes what that gained; had the two crystals been their only source, with pure elements left over, the same cells would give 3.78 J/m², or less if those elements reacted in turn", "the learned potential has no spin; in r²SCAN the moments were started parallel, and some may have turned over; no other start was tried, though another order may lie lower, and the real crystal may be antiferromagnetic or nonmagnetic"]}, "run_times": ["structure search with the learned potential PET-MAD, 2 runs (122 to 125 atoms): 510 to 532 s each on 16 vCPUs (Intel Xeon).", "r²SCAN relaxation in our DFT code, 2 runs (122 to 125 atoms): 4,292 to 4,625 s each on 16 vCPUs (Intel Xeon).", "r²SCAN relaxation of a contact's cell in our DFT code, 2 runs (122 to 125 atoms): 358 to 539 s each on 32 vCPUs (Intel Xeon).", "r²SCAN single point of a contact's cell in our DFT code, 2 runs (122 to 125 atoms): 82 to 129 s each on 60 vCPUs (AMD EPYC).", "r²SCAN single point of the bulk semiconductor in our DFT code (2 atoms): 2 s on 16 vCPUs (AMD EPYC).", "r²SCAN single points of the bulk references in our DFT code, 4 runs (1 to 12 atoms): 3 to 31 s each on 8 vCPUs (AMD EPYC, Intel Xeon).", "r²SCAN single points of the bulk references in our DFT code, 2 runs (2 atoms): 4 to 7 s each on 16 vCPUs (AMD EPYC).", "r²SCAN relaxation of the bulk contact, strained and unstrained, in our DFT code, 2 runs (8 atoms): 216 s each on 4 vCPUs (AMD EPYC)."]}